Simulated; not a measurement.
{"formula": "Er3Rh3Ga8", "space_group": "Immm", "property": "relaxed structure and formation energy", "method": {"name": "r²SCAN", "program": "our DFT code", "known_error": "On compounds of trivalent lanthanides with 4f in the core in our tests, it missed measured volumes by 1.5% and five formation enthalpies by 0.1 eV per atom on average. Its competing phases and elements may have used one too. Put on one zero, their energies agreed within 0.13 meV per atom in nine of ten, but about one magnetic run in fifty ended in another state."}, "notes": ["A learned potential took the relaxation's first steps, and DFT finished it. No distortion of lower symmetry was looked for, except any that an order of spins or orbitals brings, so the crystal may be unstable against one.", "The hull is built from a list of measured and predicted phases of these elements, in the same method. Most of those were relaxed by a learned potential and then loosely by DFT, which in a few left the potential's cell as it was.", "The states at the Fermi level are averaged over about 0.1 eV.", "A label such as Er1 counts that element's sites, in the structure's order.", "The formation energy is relative to hcp Er (taken without spin, though weak 5d moments would lower it by about 20 meV per atom), fcc Rh and α-Ga.", "Our list of phases has no other structure of this formula, so none was compared.", "Er is calculated as trivalent, with its 4f electrons held in the core, so their moment and levels are left out. Its PAW file is pslibrary's, regenerated with an added f projector that was set by agreement with VASP.", "Holding 4f in the core leaves false steps in formation energy from one lanthanide to the next. The energy above the hull mostly cancels these steps. A frozen 4f shell overstates the lanthanides' contraction. In our r²SCAN tests against measured cells, insulators' volumes were typically 2% too large with Pr or Nd and 1 to 2% too small with Dy to Tm, against 0.5% too large with Y, La or Lu."], "structure": {"cell": {"a": 4.141, "b": 9.682, "c": 12.225}, "sites": [["Er", "2a", 0, 0, 0], ["Er", "4i", 0, 0, 0.3313], ["Rh", "2d", 0.5, 0, 0.5], ["Rh", "4h", 0, 0.223, 0.5], ["Ga", "8l", 0, 0.2826, 0.1229], ["Ga", "8l", 0, 0.3701, 0.3293]], "relaxed_in": "r²SCAN", "before_relaxation": {"source": "a calculated one from the Materials Project", "space_group": "Immm", "cell": {"a": 4.193, "b": 9.872, "c": 12.216}, "sites": [["Er", "2a", 0, 0, 0], ["Er", "4i", 0, 0, 0.328], ["Rh", "2d", 0.5, 0, 0.5], ["Rh", "4h", 0, 0.2137, 0.5], ["Ga", "8l", 0, 0.2849, 0.1248], ["Ga", "8l", 0, 0.372, 0.3346]]}}, "values": {"formation_energy_eV_per_atom": -0.784, "energy_above_hull_meV_per_atom": 39, "band_gap_eV": 0.0, "states_at_fermi_level_per_eV_per_atom": 0.51, "unenhanced_sommerfeld_coefficient_mJ_per_K2_per_mol_of_atoms": 1.19, "density_g_per_cm3": 9.27, "volume_Å3_per_atom": 17.51, "magnetic_order_without_4f_moments": "none", "dimensions_of_bonding": 3, "is_polar": false, "nearest_neighbours_Å": {"Ga–Ga": 2.51, "Rh–Ga": 2.53, "Er–Rh": 2.92, "Er–Ga": 3.0}, "neighbours": {"Er1": "12 Ga (4 at 3.12 and 8 at 3.20 Å) and 4 Rh at 3.39 Å", "Er2": "4 Rh (2 at 2.92 and 2 at 2.99 Å) and 8 Ga (4 at 3.00 and 4 at 3.12 Å)", "Rh1": "4 Ga at 2.59 Å, 4 Er at 2.92 Å and 4 Rh at 2.99 Å [distorted cuboctahedron]", "Rh2": "6 Ga (2 at 2.53 and 4 at 2.56 Å), 4 Er (2 at 2.99 and 2 at 3.39 Å) and 2 Rh at 2.99 Å", "Ga1": "3 Rh (2 at 2.56 and 1 at 2.59 Å), 3 Ga (2 at 2.61 and 1 at 2.66 Å) and 3 Er (2 at 3.00 and 1 at 3.12 Å) [1 more Ga at 3.01 Å]", "Ga2": "4 Ga (1 at 2.51, 2 at 2.61 and 1 at 2.66 Å), 1 Rh at 2.53 Å and 4 Er (2 at 3.12 and 2 at 3.20 Å)"}, "lowest_mixture_of_other_formulas": [{"formula": "Er2Rh3Ga9", "space_group": "Cmcm", "share_of_atoms": 0.393, "formation_energy_eV_per_atom": -0.76, "structure_is_from": "the Materials Project"}, {"formula": "Er2Rh3Ga5", "space_group": "Ibam", "share_of_atoms": 0.332, "formation_energy_eV_per_atom": -0.87, "structure_is_from": "OQMD"}, {"formula": "Er3RhGa5", "space_group": "P-62m", "share_of_atoms": 0.276, "formation_energy_eV_per_atom": -0.854, "structure_is_by_analogy": true}], "energy_above_that_mixture_meV_per_atom": 39}, "notes_on_the_results": {"notes": ["The relaxed crystal is itself among the listed phases, one from the Materials Project, and the Materials Project or the COD lists a sample in its space group.", "No lower state came from starting with parallel or opposed spins."]}, "run_times": {"relaxation_and_ground_state": ["The learned potential PET-OMat, first guess at the structure, which DFT may not use (14 atoms): 8 s on 4 vCPUs (Intel Xeon).", "Our DFT code, r²SCAN single point, 8 runs (14 atoms): from 14 s (160 k-points, light settings) to 29 s (135 k-points, spin-polarised, light settings) on 4 vCPUs (AMD EPYC), summing to 3.0 min.", "Our DFT code, r²SCAN single point, 5 runs: from 15 s (14 atoms, 375 k-points) to 39 s (28 atoms, 72 k-points, spin-polarised, light settings) on 16 vCPUs (AMD EPYC), summing to 2.1 min.", "Our DFT code, r²SCAN relaxation (14 atoms, 160 k-points, 6 steps): 17 s on 16 vCPUs (AMD EPYC).", "Our DFT code, r²SCAN single point with band energies (14 atoms, 192 k-points, bands at 166 k-points): 17 s on 16 vCPUs (AMD EPYC).", "Together these used 55 vCPU-minutes."]}}